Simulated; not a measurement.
{"formula": "K2Nd2IrO7", "space_group": "R-3c", "property": "dielectric response", "method": {"name": "r²SCAN finite displacements for the vibrations and the Born charges, by forces and Berry phases, and HSE06 perturbation theory for the electronic permittivity, at 0 K, in its magnetic order and averaged over that order's domains", "program": "our DFT code", "known_error": "In our tests of this method on magnetic insulators in which HSE06 gave a value, most of them with a U, the electronic permittivity was typically 5% from the measured one (12 crystals, whose mean errors reached 10%), and the static one typically 7% (15, many measured at room temperature, whose mean errors reached 21%), but no tested crystal had 4f in the core or had a moment on a 4d or 5d metal."}, "notes": ["Perturbation theory here doesn't take r²SCAN with spin, so the electronic permittivity is HSE06's, on the same structure.", "The indices and the reflectance, at normal incidence, hold well below the gap and above the vibrations, and the polarisability is by Clausius and Mossotti's relation. A single permittivity is a mean over directions, and the single index and the reflectance follow from the mean electronic permittivity. The principal indices are listed lowest first, and the birefringence is their spread.", "Tensors have x along a and y in the plane of a and b, and a Born tensor is that of the atom at its site's listed position, with a row for each direction of the field. An element's sites are numbered in the structure's order.", "The listed frequencies are harmonic, at Γ and transverse, with each degenerate set given once. Stability away from Γ wasn't calculated.", "The values leave out spin–orbit coupling.", "The remaining notes are on the crystal's structure and ground state.", "Nd is calculated as trivalent, with its 4f electrons held in the core, so their moment and levels are left out. Its PAW file is pslibrary's, regenerated with an added f projector that was set by agreement with VASP.", "With spin–orbit coupling a gap in r²SCAN is usually too narrow, so it needn't be nearer the real one than the gap without.", "The ground state's values with spin–orbit coupling are our DFT code's without it, plus the changes that VASP finds in r²SCAN, since our DFT code can't add it with our PAW files that hold 4f electrons in the core.", "The magnetic orders were compared without spin–orbit coupling, which is strong on Ir, and can change which is lowest.", "r²SCAN can choose the wrong magnetic order, or give one to a crystal that really has none."], "caution": "Some of these results are doubtful; see the notes after them.", "structure": {"cell": {"a": 5.67, "c": 38.152}, "sites": [["K", "12c", 0, 0, 0.0869], ["Nd", "12c", 0, 0, 0.191], ["Ir", "6b", 0, 0, 0], ["O", "6a", 0, 0, 0.25], ["O", "36f", 0.0135, 0.4306, 0.1939]], "relaxed_in": "r²SCAN", "starting_structure": "a calculated one from the Materials Project"}, "values": {"static_permittivity": 14.8, "electronic_permittivity": 4.49, "ionic_permittivity": 10.3, "refractive_index": 2.12, "principal_refractive_indices": [2.022, 2.166, 2.166], "birefringence": 0.143, "reflectance_below_the_gap": 0.129, "electronic_polarisability_Å3_per_formula_unit": 22.7, "static_permittivity_tensor": [[16.8, 0, 0], [0, 16.8, 0], [0, 0, 10.7]], "electronic_permittivity_tensor": [[4.69, 0, 0], [0, 4.69, 0], [0, 0, 4.09]], "born_charges_e": [{"site": "K", "mean": 1.32, "tensor": [[1.1, -0.06, 0], [0.06, 1.1, 0], [0, 0, 1.75]]}, {"site": "Nd", "mean": 3.91, "tensor": [[4.05, 0.36, 0], [-0.36, 4.05, 0], [0, 0, 3.62]]}, {"site": "Ir", "mean": 5.84, "tensor": [[6.67, 0.64, 0], [-0.64, 6.67, 0], [0, 0, 4.17]]}, {"site": "O1", "mean": -2.63, "tensor": [[-1.47, 0, 0], [0, -1.47, 0], [0, 0, -4.96]]}, {"site": "O2", "mean": -2.28, "tensor": [[-2.24, -0.51, 0.35], [-0.58, -2.93, 0.56], [0.2, 0.6, -1.66]]}], "infrared_active_frequencies_cm-1": [53, 82, 101, 147, 160, 171, 182, 206, 285, 289, 339, 373, 374, 374, 546, 594, 596, 620], "permittivity_that_each_adds": [0.01, 2.22, 0.23, 0.01, 0.55, 0.43, 1.88, 0.51, 0.04, 0.48, 0.87, 0.01, 1.8, 0.06, 0.43, 0.59, 0.06, 0.08], "other_optical_frequencies_cm-1": [81, 109, 111, 115, 142, 147, 148, 165, 178, 179, 180, 198, 205, 219, 269, 271, 373, 381, 400, 408, 421, 422, 567, 569, 623, 665, 705, 705], "highest_polar_longitudinal_frequency_cm-1": 695}, "ground_state": {"method": "r²SCAN", "program": "our DFT code", "energy_above_hull_meV_per_atom": 0, "magnetic_order_without_4f_moments": "antiferromagnetic"}, "notes_on_the_results": {"notes": ["Of the 10.3 that the ions add to the mean permittivity, 2.22 comes from the vibration at 82 cm⁻¹ (kinetic energy 68% K and 26% O), 1.88 from that at 182 cm⁻¹ (47% O and 38% Nd) and 1.80 from that at 374 cm⁻¹ (83% O and 16% Ir). The polar vibrations' mean frequency, weighted by what each adds and taken over inverse squares, is 145 cm⁻¹.", "The lowest optical vibration's kinetic energy is 48% Nd, 36% Ir and 16% O, and the highest one's 100% O.", "Where the gap without exact exchange is narrow or closed, as it is here, HSE06's electronic permittivity can be far off.", "The structure's symmetry forbids piezoelectricity.", "A comparison in PBEsol, with a U of 2.5 eV on Ir, on the crystal relaxed again, gave no result. One of its runs stopped before its end. That relaxation, and any run in PBEsol with phonons or Berry phases, count in this record's times, but not in its values.", "The remaining notes are on the crystal's structure and ground state.", "The ground state's band edges weren't searched for again with spin–orbit coupling, so its gap with that may be too wide.", "Without a U, the gap in r²SCAN of a compound with moments on an open d shell can be several times too narrow."]}, "run_times": {"this_property": ["Our DFT code, r²SCAN finite-difference Γ-point phonons with their ground state (48 atoms, 36 k-points, spin-polarised): 80 min on 16 vCPUs (AMD EPYC).", "Our DFT code, r²SCAN single point with Berry-phase polarisation, 37 runs (48 atoms, 84 k-points, spin-polarised): 51 s to 4.3 min each on 16 vCPUs, summing to 96 min.", "Our DFT code, HSE06 single point (48 atoms, 12 k-points, spin-polarised): 12 min on 16 vCPUs (AMD EPYC).", "Our DFT code, HSE06 DFPT permittivity and Born charges with their ground state (48 atoms, 12 k-points, spin-polarised): 1.8 h on 32 vCPUs (Intel Xeon).", "Our DFT code, PBEsol+U single point, 3 runs (48 atoms, spin-polarised): from 31 s (18 k-points) to 78 s (64 k-points) on 16 vCPUs (AMD EPYC), summing to 2.8 min.", "Our DFT code, PBEsol+U relaxation (48 atoms, 30 k-points, spin-polarised, 6 steps): 4.3 min on 16 vCPUs (AMD EPYC).", "Our DFT code, PBEsol+U single point with band energies, 2 runs (48 atoms, 60 k-points, spin-polarised): 1.9 min (bands at 48 k-points) and 3.5 min (bands at 76 k-points) on 16 vCPUs (AMD EPYC).", "Our DFT code, PBEsol+U DFPT Γ-point phonons, permittivity and Born charges with their ground state, unfinished (48 atoms, 36 k-points, spin-polarised): 3.2 h on 16 vCPUs (Intel Xeon).", "Together these used 162 vCPU-hours."]}}